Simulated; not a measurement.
{"material": "amorphous WO₃", "defect": "Nb in place of W", "method": "These results are calculated by density functional theory, in the hybrid HSE06 unless a key names another functional. The film is modelled by 6 periodic cells, with no surface, which were chosen from 7 for a low energy and a wide gap. First the learned potential PET-MAD-S 1.6 quenched them from the melt at about 70 K/ps, with springs to keep hot anions from pairing. r²SCAN then aged each by keeping whichever of over 100 local disturbances lowered it, and r²SCAN+rVV10 relaxed it to zero stress. Plain r²SCAN then relaxed its atoms once more. Each site is a random W atom of a cell. The film only relaxes about the defect, and isn't melted or annealed with it, so an impurity that was there during growth may be bonded otherwise. Our plane-wave PAW DFT code relaxed each charge at fixed volume and spin, first in r²SCAN (500 eV) from distorted starts and from the neighbouring charges' structures, and then in HSE06 (450 eV) from the best of those, at Γ. Spin–orbit coupling and zero-point motion are left out. Charged cells have Kumagai and Oba's correction, and vertical levels that of Gake et al., both in our own code, with the film's dielectric constants from perturbation theory in r²SCAN, at Γ in one to three of its cells.", "known_error": "In our tests, mostly on vacancies, H and main-group guests in oxides and nitrides, a site's thermodynamic level in HSE06 moved by 0.05 eV in VASP at the same structures (root mean square), by 0.2 in a cell four times as large, and by 0.2 with 60% more starts, which moved a mean of six sites by 0.1. Most hardly moved, and a few by 1 eV or more. Those starts moved HSE06's vertical levels by 0.4 eV, and formation energies in both HSE06 and r²SCAN by 0.2, apart from two sites in Si₃N₄. Where we compared them, HSE06's gaps of such cells lay from about 1.5 eV under measured ones (SiO₂ and AlN) to about 1 over (Nb₂O₅), so whether a level near an edge is in a real film's gap isn't settled.", "check_against_measurements": "In HSE06, eleven vertical levels in amorphous oxides were 0.9 eV from measured absorption, photoemission and detrapping energies (root mean square), which misses our bar of 0.6, though an absorption also has the attraction that these leave out. The error in a change was 1.2 eV, against 2.1 for predicting none. HSE06's thermodynamic levels in two silicate glasses failed against redox potentials in melts: under 80% of pairs were in order, and changes were worse than predicting none. A melt compensates each charge and these cells don't, and the errors follow the defect's charge, by about 1 eV for each unit.", "definitions": "A level is the Fermi level at which two relaxed charges are equal in energy, whatever barrier lies between them. A vertical level keeps the atoms of its first charge, and has no attraction between electron and hole. Each method's edges are its own highest filled and lowest empty levels of the same cell with nothing added. They can be tail states, and they and the film's own traps can lie on the miscoordinated atoms that a fast quench leaves. U is the level at which a charge gains an electron less that at which it loses one. It is given only at sites where every carrier is on or beside the defect, and the spin on the Nb changes in both steps with no bond between anions made or broken, so its mean needn't be the difference of the mean levels. A carrier counts as spread if under about half of it lies in a sphere of 15 atoms' volume. So small a cell can't hold a shallow, hydrogen-like state. A state with no unpaired electron is spin-restricted. Each method has its own state of each charge, which is the lowest that it found, except that one with a spread carrier has to be 0.7 eV lower to count, and one with a carrier trapped elsewhere 0.5 eV. Charges that weren't tried can be lower, as the film itself can trap further carriers. A bond is any contact within 0.45 Å of the covalent radii's sum that no third atom bridges at over 80°. Formation energies have the Fermi level at the method's own valence edge, and exchange atoms with bcc Nb and bcc W. They leave out what the glass itself gained, where undoing the defect shows a gain. If the Nb held all the change, its formal valence would be the charge plus 6. An atom's spin or share is that in its Voronoi cell.", "charges_tried": ["0", "−1", "−2", "−3"], "site": "2 of 6", "place_angstrom": [-1.53, 11.64, 10.33], "bonds_of_the_W_that_was_there_in_r2scan": "O at 1.69, O at 1.80, O at 1.83, O at 2.00, O at 2.11, O at 2.37 Å", "the_host_cells_atoms_by_number_of_bonds_in_r2scan": {"O": {"1": 19, "2": 58, "3": 4}, "W": {"5": 15, "6": 12}}, "structure_before_relaxing_made_from_the_r2scan_host": {"lattice_angstrom": [[9.794, -2.125, -1.981], [-2.135, 13.825, -0.435], [-2.049, -0.356, 15.87]], "positions_angstrom": {"O1": [0.78, 3.39, 9.56], "O2": [3.49, 8.09, 4.12], "O3": [7.04, 2.74, 9.49], "O4": [1.78, 6.83, 13.03], "O5": [-0.27, 7.88, 4.5], "O6": [2.2, 2.24, 11.39], "O7": [0.36, 8.74, 12.01], "O8": [5.17, 2.15, 13.73], "O9": [0.74, 8.05, 9.53], "O10": [2.7, 1.98, 8.86], "O11": [0.16, 4.12, 12.23], "O12": [7.6, 4.04, 3.63], "O13": [1.6, 5.73, 10.34], "O14": [3.06, 12.86, 13.17], "O15": [6.7, 0.85, 7.59], "O16": [-3.79, 3.27, 6.78], "O17": [1.76, 8.35, 6.34], "O18": [1.14, 0.55, 2.62], "O19": [4.11, 7.85, 7.88], "O20": [4.82, 11.45, 7.98], "O21": [-0.67, 11.83, 12.25], "O22": [6.52, 8.84, 3.23], "O23": [2.65, 3.65, 4.34], "O24": [5.3, 9.58, 9.91], "O25": [6.31, 9.47, 0.43], "O26": [5.66, 7.58, 5.26], "O27": [7.62, 1.53, 2.69], "O28": [-0.51, 7.17, 7.31], "O29": [4.57, 9.78, -1.5], "O30": [6.61, 11.49, 11.21], "O31": [6.63, 1.05, 11.46], "O32": [2.16, 10.66, 11.9], "O33": [4.09, 12.03, 10.43], "O34": [2.71, 9.66, 9.32], "O35": [6.29, 10.6, 5.08], "O36": [6.04, -1.4, 5.83], "O37": [7.24, 10.96, 8.69], "O38": [0.91, 2.49, 6.71], "O39": [-0.95, 12.37, 6.04], "O40": [4.49, 6.76, 13.22], "O41": [4.12, 0.53, 11.91], "O42": [4.49, 6.75, 10.45], "O43": [-1.43, 12.28, 0.73], "O44": [1.27, 5.13, 7.83], "O45": [3.73, 10.32, 1.22], "O46": [3.11, 4.63, 12.0], "O47": [-1.84, 11.45, 8.54], "O48": [4.05, 9.77, 6.14], "O49": [-1.33, 9.64, 6.51], "O50": [4.67, 7.76, 1.75], "O51": [3.35, -2.22, 14.69], "O52": [6.8, 6.34, 3.0], "O53": [5.23, 2.81, 2.49], "O54": [-1.17, 12.67, 15.07], "O55": [3.34, 6.13, 5.99], "O56": [4.64, 10.45, 12.72], "O57": [8.07, -0.23, 9.7], "O58": [1.12, 7.19, -2.17], "O59": [-1.34, 3.92, 7.62], "O60": [4.84, 0.87, 9.53], "O61": [8.77, 12.58, -2.27], "O62": [6.22, 11.8, -0.82], "O63": [7.95, -0.48, 4.18], "O64": [2.14, -0.45, 10.26], "O65": [5.45, 3.62, 5.12], "O66": [0.21, 10.73, 9.99], "O67": [8.89, 9.77, 1.45], "O68": [9.02, -2.04, 2.27], "O69": [4.41, 5.65, 3.75], "O70": [6.64, -0.77, 1.62], "O71": [-0.5, 9.56, 14.3], "O72": [-0.48, 2.97, 0.3], "O73": [-2.44, 10.33, 10.89], "O74": [-2.66, 11.1, 14.05], "O75": [-1.06, 5.86, 9.65], "O76": [9.3, 0.35, 1.03], "O77": [1.97, 3.11, 1.66], "O78": [3.4, 3.76, 6.96], "O79": [1.06, 7.68, 15.47], "O80": [2.87, 8.23, 11.2], "O81": [6.25, 12.9, 6.28], "W82": [-1.37, 7.89, 5.78], "W83": [4.08, 8.39, 9.59], "W84": [7.8, 10.71, 0.57], "W85": [3.86, 4.46, 5.2], "W86": [0.3, 6.44, 8.84], "W87": [5.02, 11.34, 6.17], "W88": [3.14, 0.95, 10.46], "W89": [7.45, 0.43, 5.83], "W90": [0.37, 7.89, 13.74], "W91": [-0.54, 11.38, 13.96], "W92": [6.66, 1.11, 9.43], "W93": [7.64, 9.24, 4.65], "W94": [8.11, -0.36, 2.34], "W95": [3.12, 11.07, 13.69], "W96": [0.65, 2.07, 1.54], "W97": [1.44, 4.02, 11.14], "W98": [1.84, 3.31, 7.85], "W99": [6.46, 2.58, 3.63], "W100": [1.38, 9.58, 10.7], "W101": [4.5, 9.05, 0.44], "W102": [3.37, 8.0, 5.96], "W103": [5.62, 11.82, 9.71], "W104": [3.34, 6.47, 12.02], "W105": [5.26, 7.28, 3.53], "W106": [-3.26, 12.57, 14.91], "W107": [5.8, 0.74, 13.03], "Nb108": [-1.53, 11.64, 10.33]}}, "gap_in_hse06_ev": 3.94, "gap_in_r2scan_ev": 2.89, "levels": [{"charges": "0/−1", "above_valence_edge_in_hse06_ev": 1.1, "below_conduction_edge_in_hse06_ev": 2.84, "above_valence_edge_in_r2scan_ev": 0.42, "notes_on_hse06": ["Here the spin changes on the atoms beside the Nb, and hardly on the Nb itself."]}, {"charges": "−1/−2", "above_valence_edge_in_hse06_ev": 3.65, "below_conduction_edge_in_hse06_ev": 0.28, "above_valence_edge_in_r2scan_ev": 2.89, "notes_on_hse06": ["Here a carrier lies mainly on the film's atoms beyond the defect's first neighbours at charge −2, in a trap that the film has anyway or that the defect made."]}, {"charges": "−2/−3", "above_valence_edge_in_hse06_ev": 3.65, "below_conduction_edge_in_hse06_ev": 0.29, "above_valence_edge_in_r2scan_ev": 2.95, "notes_on_hse06": ["Here a carrier lies mainly on the film's atoms beyond the defect's first neighbours at charge −2 and −3, in a trap that the film has anyway or that the defect made."]}, {"charges": "−1/−3", "above_valence_edge_in_hse06_ev": 3.65, "below_conduction_edge_in_hse06_ev": 0.29, "above_valence_edge_in_r2scan_ev": 2.92, "notes_on_hse06": ["Here a carrier lies mainly on the film's atoms beyond the defect's first neighbours at charge −3, in a trap that the film has anyway or that the defect made."]}], "vertical_levels": [{"from_charge": "0", "to_charge": "−1", "above_valence_edge_in_hse06_ev": 3.21, "below_conduction_edge_in_hse06_ev": 0.73}], "states_in_hse06": [{"charge": "0", "unpaired_electrons": 1, "carriers": "on or beside the defect", "lowest_of_the_charges_tried_at_fermi_levels": "below 1.10 eV", "formation_energy_in_r2scan_ev": 0.41, "bonds_of_the_added_Nb": "O at 1.81, O at 1.83, O at 1.91, O at 2.07, O at 2.13, O at 2.19 Å", "atoms_with_most_spin": [{"atom": "O73", "spin": 0.92, "from_the_added_atom_angstrom": 1.9, "bonds": "Nb at 1.91 Å"}], "other_minima": [{"uncorrected_energy_over_this_in_hse06_ev": 0.17, "unpaired_electrons": 1}], "unpaired_electrons_tried_in_either_method": [1], "starts": {"HSE06": 3, "r²SCAN": 9}, "largest_force_ev_per_angstrom": 0.023, "relaxed_positions_of_atoms_that_moved_over_0.15_angstrom": {"O47": [-1.93, 11.27, 8.6], "O66": [0.37, 10.77, 9.94], "O73": [-2.26, 10.22, 10.89], "Nb108": [-1.4, 11.81, 10.27]}}, {"charge": "−1", "unpaired_electrons": 0, "lowest_of_the_charges_tried_at_fermi_levels": "above 1.10 eV and below 3.65 eV", "formation_energy_in_r2scan_ev": 0.83, "correction_included_in_hse06_ev": 0.05, "bonds_of_the_added_Nb": "O at 1.69, O at 1.87, O at 1.95, O at 2.06, O at 2.15, O at 2.61 Å", "unpaired_electrons_tried_in_either_method": [0], "starts": {"HSE06": 1, "r²SCAN": 8}, "largest_force_ev_per_angstrom": 0.046, "relaxed_positions_of_atoms_that_moved_over_0.15_angstrom": {"O5": [-0.3, 7.72, 4.47], "O10": [2.85, 2.18, 8.93], "O12": [7.57, 4.01, 3.79], "O17": [1.81, 8.59, 6.17], "O19": [3.93, 7.71, 7.87], "O22": [6.48, 8.75, 3.41], "O23": [2.48, 3.65, 4.29], "O24": [5.26, 9.42, 9.84], "O26": [5.57, 7.23, 5.32], "O33": [4.11, 11.86, 10.35], "O35": [6.49, 10.63, 5.11], "O36": [6.12, -1.57, 5.73], "O37": [7.09, 10.86, 8.61], "O39": [-0.78, 12.33, 6.1], "O47": [-1.79, 11.21, 8.49], "O48": [4.34, 9.62, 6.18], "O49": [-1.26, 9.6, 6.38], "O55": [3.08, 6.16, 5.82], "O65": [5.27, 3.61, 5.01], "O69": [4.26, 5.64, 3.6], "O73": [-2.42, 10.13, 10.93], "O78": [3.34, 3.87, 6.88], "W85": [3.71, 4.52, 5.05], "W93": [7.78, 9.23, 4.71], "Nb108": [-1.58, 11.5, 10.4]}}, {"charge": "−2", "unpaired_electrons": 1, "carriers": "some trapped elsewhere in the film", "formation_energy_in_r2scan_ev": 3.72, "correction_included_in_hse06_ev": 0.14, "bonds_of_the_added_Nb": "O at 1.69, O at 1.87, O at 1.96, O at 2.05, O at 2.13, O at 2.60 Å", "atoms_with_most_spin": [{"atom": "W106", "spin": 0.57, "from_the_added_atom_angstrom": 4.9, "bonds": "O at 1.78, O at 1.92, O at 1.94, O at 1.94, O at 2.00, O at 2.13 Å"}], "unpaired_electrons_tried_in_either_method": [1], "starts": {"HSE06": 2, "r²SCAN": 7}, "largest_force_ev_per_angstrom": 0.042, "relaxed_positions_of_atoms_that_moved_over_0.15_angstrom": {"O10": [2.86, 2.21, 8.95], "O12": [7.56, 4.02, 3.78], "O17": [1.8, 8.58, 6.18], "O19": [3.95, 7.77, 7.85], "O22": [6.48, 8.77, 3.42], "O23": [2.5, 3.65, 4.3], "O25": [6.31, 9.59, 0.56], "O26": [5.53, 7.28, 5.31], "O35": [6.49, 10.65, 5.13], "O36": [6.12, -1.52, 5.73], "O37": [7.08, 10.88, 8.59], "O39": [-0.78, 12.32, 6.15], "O47": [-1.82, 11.21, 8.51], "O48": [4.3, 9.67, 6.13], "O55": [3.09, 6.17, 5.83], "O65": [5.28, 3.63, 5.03], "O69": [4.26, 5.65, 3.61], "O73": [-2.42, 10.16, 10.97], "O78": [3.34, 3.88, 6.88], "W85": [3.72, 4.53, 5.05], "W93": [7.76, 9.24, 4.74], "Nb108": [-1.58, 11.52, 10.43]}}, {"charge": "−3", "unpaired_electrons": 2, "carriers": "some trapped elsewhere in the film", "lowest_of_the_charges_tried_at_fermi_levels": "above 3.65 eV", "formation_energy_in_r2scan_ev": 6.67, "correction_included_in_hse06_ev": 0.17, "bonds_of_the_added_Nb": "O at 1.69, O at 1.88, O at 1.95, O at 2.05, O at 2.15, O at 2.56 Å", "atoms_with_most_spin": [{"atom": "W92", "spin": 0.59, "from_the_added_atom_angstrom": 6.8, "bonds": "O at 1.67, O at 1.90, O at 1.98, O at 2.00, O at 2.00 Å"}, {"atom": "W95", "spin": 0.59, "from_the_added_atom_angstrom": 5.7, "bonds": "O at 1.75, O at 1.93, O at 1.95, O at 1.99, O at 2.04, O at 2.05 Å"}], "other_minima": [{"uncorrected_energy_over_this_in_hse06_ev": 0.4, "unpaired_electrons": 0}], "unpaired_electrons_tried_in_either_method": [0, 2], "starts": {"HSE06": 4, "r²SCAN": 12}, "largest_force_ev_per_angstrom": 0.039, "relaxed_positions_of_atoms_that_moved_over_0.15_angstrom": {"O2": [3.6, 8.16, 4.04], "O5": [-0.29, 7.73, 4.48], "O8": [5.05, 2.11, 13.85], "O10": [2.78, 2.18, 8.9], "O11": [0.04, 4.0, 12.23], "O12": [7.59, 4.01, 3.79], "O17": [1.84, 8.57, 6.15], "O19": [3.98, 7.72, 7.83], "O22": [6.52, 8.76, 3.36], "O24": [5.32, 9.24, 9.89], "O26": [5.58, 7.32, 5.27], "O29": [4.58, 9.64, -1.43], "O33": [4.15, 11.81, 10.32], "O35": [6.47, 10.61, 5.08], "O37": [7.13, 10.84, 8.68], "O39": [-0.78, 12.3, 6.14], "O40": [4.48, 6.58, 13.16], "O42": [4.31, 6.53, 10.39], "O46": [2.97, 4.55, 12.0], "O47": [-1.82, 11.21, 8.51], "O48": [4.31, 9.67, 6.13], "O55": [3.15, 6.17, 5.81], "O59": [-1.5, 3.94, 7.6], "O60": [4.76, 0.74, 9.47], "O65": [5.32, 3.63, 5.05], "O69": [4.31, 5.64, 3.61], "O73": [-2.31, 10.1, 10.97], "O78": [3.32, 3.86, 6.87], "W83": [4.01, 8.2, 9.57], "W85": [3.76, 4.52, 5.06], "W97": [1.32, 3.92, 11.13], "Nb108": [-1.53, 11.49, 10.42]}}]}